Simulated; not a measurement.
{"formula": "Fr2TlLuF6", "space_group": "Fm-3m", "property": "band gap", "method": {"name": "HSE06, without phonons or spin–orbit coupling, but for the values that name the coupling", "program": "dft", "known_error": "In our tests on ten halides of Tl or Pb, HSE06 without spin–orbit coupling missed the measured gap by 0.3 eV on average, either way."}, "notes": ["HSE06's band edges were sought on its k-mesh, at points where the ground state's bands lie at or near their edges, and where its own levels pointed to a narrower gap. So a place that symmetry doesn't fix is usually taken from those bands, and is only rough.", "The change that spin–orbit coupling makes to the gap is from HSE06 made self-consistent with it.", "In our tests on five halides of Tl or Pb, HSE06's gap with the coupling was 0.4 to 1.0 eV narrower than the measured one.", "Coordinates of k are in the reciprocal axes of the conventional cell.", "The remaining notes are on the crystal's structure and ground state.", "Nearly all the compounds of Fr from which the hull is built are copies of like elements' compounds, so a missing competing phase is likelier than usual."], "values": {"band_gap_eV": 5.97, "gap_type": "indirect", "valence_top_at": "L", "conduction_bottom_at": "near k = (0.56, 0, 0)", "least_direct_gap_eV": 6.32, "least_direct_gap_at": "L", "band_gap_with_spin_orbit_eV": 5.74, "least_direct_gap_with_spin_orbit_eV": 5.96}, "structure": {"cell": {"a": 9.627}, "sites": [["Fr", "8c", 0.25, 0.25, 0.25], ["Tl", "4a", 0, 0, 0], ["Lu", "4b", 0.5, 0.5, 0.5], ["F", "24e", 0.2789, 0, 0]], "relaxed_in": "r²SCAN", "starting_structure": "a guess, made by putting other elements into another crystal's structure, with its cell estimated from like compounds, by learned potentials and a fit to DFT's volumes"}, "ground_state": {"method": "r²SCAN", "program": "dft", "energy_above_hull_meV_per_atom": 0, "band_gap_eV": 5.18, "band_gap_with_spin_orbit_eV": 4.83, "magnetic_order": "none"}, "run_times": {"this_property": ["HSE06 single point with band energies, 2 runs (10 atoms): 10 s (16 k-points, bands at 3 k-points) and 12 s (3×3×3 k-mesh, bands at 4 k-points) on 16 vCPUs (Intel Xeon).", "HSE06+SOC single point with band energies (10 atoms, 16 k-points, bands at 3 k-points): 4.7 min on 32 vCPUs (Intel Xeon).", "Together these used 2.6 vCPU-hours."]}}